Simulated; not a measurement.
{"formula": "C38H24Co2N6O10", "space_group": "P-1", "property": "relaxed structure and formation energy", "method": {"name": "r²SCAN+rVV10", "program": "dft", "known_error": "On molecular and organic crystals with hydrogen in our tests, none with a Hubbard U, it put 14 formation energies 0.1 eV per atom below their measured enthalpies, and made volumes 5% too small, on average. Its competing phases and elements may have used any of our builds. Put on one zero, their energies agreed within 0.13 meV per atom in nine of ten, but about one magnetic run in fifty ended in another state."}, "notes": ["The hull is built from a list of measured and predicted phases of these elements, in the same method. Most of those were relaxed by a learned potential and then loosely by DFT, which in a few left the potential's cell as it was.", "In our tests the cohesive energies of 22 transition metals missed by 0.4 eV per atom on average, and a compound carries its elements' errors in proportion.", "The formation energy leaves out zero-point energy, which matters with so much hydrogen, and in our tests those of compounds rich in N–H bonds lay 0.06 to 0.19 eV per atom below their measured enthalpies.", "An organic compound can lie far above the hull and still keep, since its bonds change only over high barriers.", "The groups are judged by their atoms' distances, and leave out bonds to metals.", "A label such as N1 counts that element's sites, in the structure's order.", "The formation energy is relative to N₂ molecules, H₂ molecules, ferromagnetic fcc Co (lower in r²SCAN+rVV10 than its usual form), graphite and O₂ molecules.", "Our list of phases has no other structure of this formula, so none was compared.", "Without a U, the gap in r²SCAN+rVV10 of a compound with moments on an open d shell can be several times too narrow.", "r²SCAN+rVV10 can choose the wrong magnetic order, or give one to a crystal that really has none."], "caution": "Some of these results are doubtful; see the notes after them.", "structure": {"cell": {"a": 7.305, "b": 9.62, "c": 11.879, "alpha": 106.01, "beta": 103.98, "gamma": 90.88}, "sites": [["N", "2i", 0.1599, 0.2811, 0.2417], ["N", "2i", 0.211, 0.8464, 0.5451], ["N", "2i", 0.3101, 0.9032, 0.0537], ["H", "2i", 0.0257, 0.5929, 0.468], ["H", "2i", 0.1377, 0.9661, 0.3574], ["H", "2i", 0.1018, 0.1666, 0.3539], ["H", "2i", 0.1928, 0.4107, 0.9015], ["H", "2i", 0.2197, 0.7791, 0.5992], ["H", "2i", 0.2406, 0.4092, 0.1457], ["H", "2i", 0.3003, 0.6958, 0.0707], ["H", "2i", 0.3359, 0.3063, 0.534], ["H", "2i", 0.3457, 0.1155, 0.0523], ["H", "2i", 0.4231, 0.8021, 0.7499], ["H", "2i", 0.4814, 0.5654, 0.3192], ["H", "2i", 0.4714, 0.2369, 0.7241], ["Co", "2i", 0.0734, 0.8244, 0.9022], ["C", "2i", 0.0075, 0.6485, 0.3988], ["C", "2i", 0.0356, 0.2124, 0.7801], ["C", "2i", 0.0557, 0.1353, 0.8749], ["C", "2i", 0.0708, 0.8586, 0.3371], ["C", "2i", 0.0977, 0.4221, 0.7182], ["C", "2i", 0.0971, 0.7876, 0.4269], ["C", "2i", 0.1157, 0.3543, 0.8095], ["C", "2i", 0.1769, 0.5756, 0.7437], ["C", "2i", 0.1896, 0.2556, 0.3496], ["C", "2i", 0.2665, 0.3916, 0.2343], ["C", "2i", 0.3078, 0.98, 0.5918], ["C", "2i", 0.3218, 0.3373, 0.4519], ["C", "2i", 0.3646, 0.8058, 0.1148], ["C", "2i", 0.3903, 0.0394, 0.1035], ["C", "2i", 0.4007, 0.4788, 0.3325], ["C", "2i", 0.4313, 0.0141, 0.7185], ["C", "2i", 0.4306, 0.4541, 0.446], ["C", "2i", 0.4803, 0.9147, 0.784], ["C", "2i", 0.4908, 0.8428, 0.2275], ["O", "2i", 0.0574, 0.9991, 0.843], ["O", "2i", 0.0679, 0.2117, 0.9826], ["O", "2i", 0.1946, 0.6195, 0.6575], ["O", "2i", 0.2162, 0.6544, 0.8544], ["O", "2i", 0.3007, 0.0709, 0.5363]], "relaxed_in": "r²SCAN+rVV10", "before_relaxation": {"source": "a measured one from the Crystallography Open Database", "space_group": "P-1", "cell": {"a": 7.637, "b": 9.699, "c": 11.862, "alpha": 104.91, "beta": 104.44, "gamma": 93}, "sites": [["N", "2i", 0.1618, 0.2833, 0.2425], ["N", "2i", 0.2069, 0.8474, 0.5456], ["N", "2i", 0.3084, 0.9048, 0.0576], ["H", "2i", 0.0259, 0.5997, 0.4565], ["H", "2i", 0.1146, 0.9567, 0.3582], ["H", "2i", 0.1208, 0.1831, 0.3583], ["H", "2i", 0.1718, 0.399, 0.8897], ["H", "2i", 0.2136, 0.7942, 0.5941], ["H", "2i", 0.2515, 0.4113, 0.1611], ["H", "2i", 0.3185, 0.713, 0.0826], ["H", "2i", 0.3372, 0.3183, 0.5255], ["H", "2i", 0.3545, 0.1075, 0.0669], ["H", "2i", 0.4289, 0.8207, 0.751], ["H", "2i", 0.4697, 0.554, 0.3225], ["H", "2i", 0.4739, 0.2245, 0.7322], ["Co", "2i", 0.0731, 0.8245, 0.9046], ["C", "2i", 0.0122, 0.6477, 0.3969], ["C", "2i", 0.0366, 0.2086, 0.779], ["C", "2i", 0.0579, 0.1286, 0.8731], ["C", "2i", 0.0657, 0.861, 0.3385], ["C", "2i", 0.0908, 0.422, 0.7202], ["C", "2i", 0.0952, 0.7879, 0.4267], ["C", "2i", 0.11, 0.3511, 0.8098], ["C", "2i", 0.1655, 0.577, 0.7475], ["C", "2i", 0.192, 0.2592, 0.3507], ["C", "2i", 0.268, 0.3925, 0.2358], ["C", "2i", 0.3048, 0.9789, 0.5918], ["C", "2i", 0.3224, 0.3405, 0.4522], ["C", "2i", 0.3663, 0.8091, 0.1178], ["C", "2i", 0.3883, 0.0394, 0.1083], ["C", "2i", 0.4001, 0.4787, 0.3326], ["C", "2i", 0.4305, 0.0134, 0.7173], ["C", "2i", 0.4305, 0.4539, 0.4458], ["C", "2i", 0.4817, 0.9161, 0.7816], ["C", "2i", 0.4924, 0.8458, 0.2289], ["O", "2i", 0.0597, 0.9953, 0.839], ["O", "2i", 0.0699, 0.1999, 0.9801], ["O", "2i", 0.1895, 0.6223, 0.6634], ["O", "2i", 0.1972, 0.6535, 0.8573], ["O", "2i", 0.2962, 0.0701, 0.537]]}}, "values": {"formation_energy_eV_per_atom": -0.246, "energy_above_hull_meV_per_atom": 208, "cohesive_energy_eV_per_atom": 5.45, "band_gap_eV": 1.72, "gap_is_direct": false, "least_direct_gap_eV": 1.73, "density_g_per_cm3": 1.8, "volume_Å3_per_atom": 9.69, "magnetic_order": "ferromagnetic", "kind_of_order_is_decided_in_this_method": false, "net_moment_μB_per_formula_unit": 3.0, "covalent_groups_of_non_metals_per_formula_unit": {"C10H8N2": 1, "C14H8N2O5": 2}, "dimensions_of_bonding": 2, "is_polar": false, "nearest_neighbours_Å": {"N–H": 1.02, "H–C": 1.08, "C–O": 1.23, "N–C": 1.34, "C–C": 1.38, "Co–O": 1.98}, "neighbours": {"N1 and N3": "2 C at 1.34 to 1.35 Å (117 to 118° apart) and 1 Co at 2.11 to 2.12 Å", "N2": "1 H at 1.02 Å and 2 C at 1.36 and 1.40 Å (C–N–C 127°)", "H1, H2, H3, H4, H6, H7, H8, H9, H10, H11 and H12": "1 C at 1.08 Å", "H5": "1 N at 1.02 Å, facing 1 O at 1.87 Å (N–H···O 164°)", "Co": "3 O (1 at 1.98, 1 at 1.99 and 1 at 2.00 Å) and 2 N at 2.11 and 2.12 Å [CoO₃N₂ trigonal bipyramid]", "C1, C4, C7, C12, C15, C18 and C19": "1 H at 1.08 Å and 2 C at 1.38 to 1.40 Å (C–C–C 119 to 121°)", "C2, C5, C16 and C17": "3 C at 1.39 to 1.50 Å", "C3 and C8": "2 O at 1.24 to 1.28 Å (124° apart) and 1 C at 1.49 to 1.50 Å", "C6": "2 C at 1.40 Å and 1 N at 1.40 Å", "C9, C10, C13 and C14": "1 H at 1.08 Å, 1 N at 1.34 to 1.35 Å and 1 C at 1.38 to 1.39 Å (N–C–C 123°)", "C11": "1 O at 1.23 Å, 1 N at 1.36 Å and 1 C at 1.50 Å", "O1, O2 and O4": "1 C at 1.26 to 1.28 Å and 1 Co at 1.98 to 2.00 Å (C–O–Co 120 to 144°)", "O3 and O5": "1 C at 1.23 to 1.24 Å"}, "shortest_distances_of_other_pairs_Å": {"Co–Co": 3.87}, "lowest_mixture_of_other_formulas": [{"formula": "C", "share_of_atoms": 0.438}, {"formula": "(NH4)2CO3·H2O", "space_group": "Pnma", "share_of_atoms": 0.319, "formation_energy_eV_per_atom": -0.855, "structure_is_from": "OQMD"}, {"formula": "NH4CH2O2N", "space_group": "Ibam", "share_of_atoms": 0.206, "formation_energy_eV_per_atom": -0.731, "structure_is_from": "the Materials Project"}, {"formula": "Co3O4", "space_group": "Fd-3m", "share_of_atoms": 0.022, "formation_energy_eV_per_atom": -1.409, "structure_is_from": "the Materials Project"}, {"formula": "Co", "share_of_atoms": 0.016}], "energy_above_that_mixture_meV_per_atom": 208}, "measured": ["Measured at 298 K: a = 7.637 Å, b = 9.699 Å, c = 11.862 Å, α = 104.91°, β = 104.44° and γ = 93.00° (Chen et al., CrystEngComm, 2010; COD 7212197). The relaxed volume is 4.9% smaller. In the measured cell, the relaxed fractional coordinates put every atom within 0.21 Å of its measured place."], "notes_on_the_results": {"notes": ["DFT reaches this structure both by itself and after a learned potential has taken the relaxation's first steps. No distortion of lower symmetry was looked for, except any that an order of spins or orbitals brings, so the crystal may be unstable against one.", "The formula unit of a net moment is C19H12CoN3O5.", "Another state ties with parallel spins, which are shown by convention.", "The strongest bonds, judged by their lengths, form layers, and the shortest contact between those is H–O at 1.87 Å. Between atoms other than H it is N–O at 2.87 Å.", "The magnetic order is undecided, since the lowest states are too close to rank with confidence.", "The gap depends on the order: in r²SCAN+rVV10 and on the same k-points, another state, with opposed spins and no net moment, has a gap that is 0.05 eV wider.", "The band gap is indirect, from the zone-boundary point k = (0.5, −0.5, 0) to a point near k = (0.34, −0.13, 0.28). Both edges of the gap belong to the minority spin. The least direct gap within one spin lies at a point near k = (0.29, −0.13, 0.28). Here k is in the reciprocal axes of the conventional cell."]}, "run_times": {"relaxation_and_ground_state": ["The learned potential PET-OMat, first guess at the structure, which DFT may not use (80 atoms): 84 s on 4 vCPUs (AMD EPYC).", "r²SCAN+rVV10 single point, 24 runs: from 8 s (80 atoms, 12 k-points, light settings) to 36 s (160 atoms, 6 k-points, spin-polarised, light settings) on 16 vCPUs (AMD EPYC), summing to 10 min.", "r²SCAN+rVV10 relaxation, 5 runs (spin-polarised): from 25 s (80 atoms, 12 k-points, 2 steps) to 1.9 min (80 atoms, 12 k-points, 15 steps) on 16 vCPUs (AMD EPYC), summing to 6.3 min.", "r²SCAN+rVV10 single point with band energies, 3 runs (80 atoms, 60 k-points, spin-polarised): from 76 s (bands at 15 k-points) to 2.2 min (bands at 89 k-points) on 16 vCPUs (AMD EPYC), summing to 5.2 min.", "Together these used 5.9 vCPU-hours."]}}